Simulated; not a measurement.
{"material": "amorphous Si₃₄Ge₂₆Te₄₀", "nominal_atomic_percent": {"Ge": 26.0, "Si": 34.0, "Te": 40.0}, "how_its_cells_were_made": "A learned potential (a NEP) cooled 6 melts of about 100 atoms (starting temperature 1200 K) at 0.7 K/ps, under 0.3 GPa, and another, PET-MAD, annealed them. VASP, in r²SCAN+rVV10 without spin, then relaxed each glass's atoms and volume at 0 K. The melts were cooled under a load, which was chosen to bring six trial glasses near their measured densities. So fast a quench leaves more disorder than a real glass has, and the composition may really crystallise or unmix.", "cells": 6, "density": {"method": "The volume that VASP's r²SCAN+rVV10 gave after the learned potential's quench.", "known_error": "It was about 4% under the measured density in 32 chalcogenide glasses and films.", "g_per_cm3": 4.56}, "thermal_conductivity": {"method": "Calculated by the harmonic theory of Allen and Feldman, in r²SCAN+rVV10 without spin, by our plane-wave PAW DFT code. That relaxed each cell's atoms again at its volume, to 0.003 eV/Å, and found its force constants by perturbation theory, at 300 eV and Γ. They were interpolated to 4×4×4 wavevectors, with the long-ranged forces of the Born charges. Those forces are left out in cells 1, 4 and 5, where the filled and empty levels at that k-point, which may be a defect's, lie within 0.5 eV, and the levels there are smeared by 0.05 eV. A mode's diffusivity sums its couplings to the others by the heat flux, and we gave that sum's delta function a Gaussian's standard deviation of 0.44 to 0.49 meV, which is four spacings of the lower half of the modes. The modes have Bose–Einstein statistics, and the structure is frozen at every temperature. Anharmonicity, the long free paths of sound waves, any electrons' heat and a film's interfaces are left out.", "known_error": "It usually reads low, and it failed its check on changes. For about 35 chalcogenide glasses and films at room temperature, it gave a median of about 0.75 of the measured value, and 0.6 to 1.15 for eight in ten. Most bulk selenides read about 0.7, as did Ge₂Sb₂Te₅, the best-measured film, while one laboratory's films and two Te-rich glasses mostly read high. It followed the changes among bulk Ge–Ga–Se glasses, but among like tellurides it did worse than assuming none. Other temperatures are unchecked, and many such glasses soften or crystallise below 600 K.", "numerical_tests": "In tests on about ten chalcogenide cells, another k-point moved the value at 300 K by up to 4%, and the recommended 500 eV by about 1% at most. Leaving out the Born charges' forces lowered it by 2 to 6%. VASP's force constants, with our own sum, gave 7% more in one cell. Twice the atoms moved GeSe₂'s by −1 ± 3%.", "at_300_k_w_per_m_k": 0.162, "its_standard_error_over_the_cells": 0.004, "by_cell_at_300_k_w_per_m_k": {"1": 0.168, "2": 0.152, "3": 0.163, "4": 0.165, "5": 0.175, "6": 0.149}, "thermal_diffusivity_at_300_k_mm2_per_s": 0.124, "by_temperature_w_per_m_k": {"100 K": 0.143, "150 K": 0.153, "200 K": 0.158, "250 K": 0.16, "300 K": 0.162, "400 K": 0.163, "500 K": 0.164, "600 K": 0.165}}, "minimum_thermal_conductivity": {"method": "Cahill and Pohl's formula, for comparison, with the speeds of sound from Voigt's averages of VASP's r²SCAN+rVV10 elastic constants. For those a learned potential proposed how the ions follow a strain.", "known_error": "It reads high. For about 35 chalcogenides, the value at 300 K was a median 1.3 times the measured one, and 1.1 to 2.1 for eight in ten. Such cells' Young's moduli average about 14% under the measured ones, so the speeds are probably a little low.", "longitudinal_and_transverse_speeds_km_per_s": [3.21, 1.82], "at_300_k_w_per_m_k": 0.39, "at_high_temperature_w_per_m_k": 0.4}, "thermodynamics": {"method": "Our harmonic sums over the same r²SCAN+rVV10 modes of our DFT code, at constant volume.", "known_error": "They weren't checked against measurements. They leave out anharmonicity, expansion, the glass transition and the configurational entropy.", "heat_capacity_j_per_g_k": {"100 K": 0.192, "150 K": 0.236, "200 K": 0.262, "250 K": 0.277, "300 K": 0.287, "400 K": 0.298, "500 K": 0.303, "600 K": 0.306}, "vibrational_entropy_at_300_k_j_per_k_and_mole_of_atoms": 36.7, "zero_point_energy_mev_per_atom": 34.2}, "vibrations": {"method": "Our sums over the same harmonic r²SCAN+rVV10 modes and Allen–Feldman diffusivities of our DFT code, with the cells pooled. A participation ratio is 1 where all atoms share a mode's energy equally.", "known_error": "They weren't checked against measurements. In four cells of various glasses, VASP's wavenumbers agreed within about 5 cm⁻¹ (root mean square). So small a cell describes the lowest band poorly, and overstates a localised mode's participation ratio.", "columns": ["per cent of the modes", "their mean diffusivity in mm²/s", "per cent of the conductivity at 300 K", "their mean participation ratio at Γ", "per cent of the infrared intensity at Γ, by the Born charges of cells 2, 3 and 6"], "by_wavenumber_per_cm": {"0 to 50": [12.1, 0.331, 35.4, 0.25, 3.1], "50 to 100": [26.1, 0.186, 42.4, 0.34, 10.2], "100 to 150": [13.7, 0.095, 11.3, 0.28, 11.3], "150 to 200": [11.2, 0.05, 4.7, 0.16, 17.5], "200 to 250": [7.4, 0.038, 2.3, 0.14, 8.2], "250 to 300": [4.8, 0.026, 1.0, 0.1, 6.3], "300 to 350": [8.1, 0.025, 1.5, 0.08, 21.2], "350 to 400": [8.3, 0.021, 1.2, 0.08, 13.6], "400 to 450": [4.3, 0.009, 0.2, 0.07, 4.9], "450 to 500": [3.5, 0.006, 0.1, 0.06, 2.8], "500 to 550": [0.5, 0.001, 0.0, 0.03, 0.7]}}, "dielectric_response": {"method": "Perturbation theory in r²SCAN+rVV10 by our DFT code, on one shifted k-point, with the ions' part from the harmonic modes at Γ. One soft mode can dominate that part in a cell, so these are medians over cells 2, 3 and 6.", "known_error": "These weren't checked against measurements, and defect levels in a quenched cell's gap can inflate them. In 99 chalcogenide cells the electronic constant was a median 6% above that of a method in VASP, and the static one 9%. In cells 2, 3 and 6, the program warned that the k-points may be too few for this response.", "electronic_dielectric_constant": 13.3, "static_dielectric_constant": 19.2, "mean_born_charges_e": {"Ge": 1.08, "Si": 0.8, "Te": -1.32}}, "run_times": ["r²SCAN+rVV10 relaxation, perturbation theory and Allen–Feldman sums in our DFT code, 3 runs (100 atoms): 656 to 720 s each on 16 vCPUs (AMD EPYC).", "r²SCAN+rVV10 relaxation, perturbation theory with a field and Allen–Feldman sums in our DFT code, 3 runs (100 atoms): 721 to 848 s each on 16 vCPUs (AMD EPYC)."]}